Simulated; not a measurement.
{"series": "N on C's site in diamond, at each charge, as a scatterer of heat", "what_changes": "the charge", "about": "These values are gathered from the members' own records, and the series may have further members that aren't given here. A pair of members is compared in the methods that have both. The methods disagree on it if two put it in opposite orders, each by more than any stated margin, and it's otherwise too close to tell if one is within that margin. Signs are counted likewise. A percentage is null where the mean size is within the margin. Agreement between methods doesn't show that they're right.", "quantities": [{"quantity": "the thermal resistivity that 1e20 defects per cm³ add at 300 K, in m K/kW", "methods_and_checks": ["Each value is from VASP's force constants in that method, our T-matrix for one defect, and phono3py's Boltzmann equation, with our own sum over the three lowest branches. HSE06 and PBEsol take part of their force constants from r²SCAN, so the three aren't independent. Scattering by free carriers is left out, and for dopants that give them the measured added resistivity is typically four times r²SCAN's. For other impurities r²SCAN's is typically off by a factor of 1.6, either way. Both missed our pass mark of 1.5. Defects nearly always lower the conductivity, so the tally of signs says little here."], "members": [{"member": "a charge of +1", "r²SCAN": 0.133, "HSE06": 0.0883, "PBEsol": 0.109}, {"member": "a charge of 0", "r²SCAN": 0.528, "HSE06": 0.469, "PBEsol": 0.501}, {"member": "a charge of −1", "r²SCAN": 0.725, "HSE06": 0.656, "PBEsol": 0.701}], "agreement": {"all methods": {"on_each_member's_sign": {"agree": 3, "disagree": 0}, "on_each_pair's_order": {"agree": 3, "disagree": 0}}, "HSE06 against r²SCAN": {"on_each_member's_sign": {"agree": 3, "disagree": 0}, "on_each_pair's_order": {"agree": 3, "disagree": 0}, "mean_difference": -0.0576, "mean_absolute_difference_as_percent_of_the_mean_size": 12.5, "mean_absolute_difference_in_changes_between_members_as_percent_of_their_mean_size": 4.1}, "PBEsol against r²SCAN": {"on_each_member's_sign": {"agree": 3, "disagree": 0}, "on_each_pair's_order": {"agree": 3, "disagree": 0}, "mean_difference": -0.025, "mean_absolute_difference_as_percent_of_the_mean_size": 5.4, "mean_absolute_difference_in_changes_between_members_as_percent_of_their_mean_size": 0.5}}}, {"quantity": "the fall in the conductivity, as a mean over directions, at 300 K with 1e20 defects per cm³, in per cent", "methods_and_checks": ["Each value is from VASP's force constants in that method, our T-matrix for one defect, and phono3py's Boltzmann equation, with our own sum over the three lowest branches. HSE06 and PBEsol take part of their force constants from r²SCAN, so the three aren't independent. Scattering by free carriers is left out, and for dopants that give them the measured added resistivity is typically four times r²SCAN's. For other impurities r²SCAN's is typically off by a factor of 1.6, either way. Both missed our pass mark of 1.5. Defects nearly always lower the conductivity, so the tally of signs says little here."], "members": [{"member": "a charge of +1", "r²SCAN": 23.0, "HSE06": 18.2, "PBEsol": 19.5}, {"member": "a charge of 0", "r²SCAN": 54.3, "HSE06": 54.1, "PBEsol": 52.7}, {"member": "a charge of −1", "r²SCAN": 62.0, "HSE06": 62.2, "PBEsol": 60.9}], "agreement": {"margin": 1.0, "all methods": {"on_each_member's_sign": {"agree": 3, "disagree": 0}, "on_each_pair's_order": {"agree": 3, "disagree": 0}}, "HSE06 against r²SCAN": {"on_each_member's_sign": {"agree": 3, "disagree": 0}, "on_each_pair's_order": {"agree": 3, "disagree": 0}, "mean_difference": -1.6, "mean_absolute_difference_as_percent_of_the_mean_size": 3.7, "mean_absolute_difference_in_changes_between_members_as_percent_of_their_mean_size": 12.8}, "PBEsol against r²SCAN": {"on_each_member's_sign": {"agree": 3, "disagree": 0}, "on_each_pair's_order": {"agree": 3, "disagree": 0}, "mean_difference": -2.07, "mean_absolute_difference_as_percent_of_the_mean_size": 4.5, "mean_absolute_difference_in_changes_between_members_as_percent_of_their_mean_size": 6.2}}}, {"quantity": "the guest's mean stiffness against being moved alone, as a change in per cent from that of the atom that it replaces", "methods_and_checks": ["Each value is from VASP's force constants in that method, our T-matrix for one defect, and phono3py's Boltzmann equation, with our own sum over the three lowest branches. HSE06 and PBEsol take part of their force constants from r²SCAN, so the three aren't independent. Scattering by free carriers is left out, and for dopants that give them the measured added resistivity is typically four times r²SCAN's. For other impurities r²SCAN's is typically off by a factor of 1.6, either way. Both missed our pass mark of 1.5."], "members": [{"member": "a charge of +1", "r²SCAN": -18.0, "HSE06": -15.0, "PBEsol": -17.0}, {"member": "a charge of 0", "r²SCAN": -13.0, "HSE06": -11.0, "PBEsol": -13.0}, {"member": "a charge of −1", "r²SCAN": -5.0, "HSE06": -4.0, "PBEsol": -6.0}], "agreement": {"margin": 2.0, "all methods": {"on_each_member's_sign": {"agree": 3, "disagree": 0}, "on_each_pair's_order": {"agree": 3, "disagree": 0}}, "HSE06 against r²SCAN": {"on_each_member's_sign": {"agree": 3, "disagree": 0}, "on_each_pair's_order": {"agree": 3, "disagree": 0}, "mean_difference": 2.0, "mean_absolute_difference_as_percent_of_the_mean_size": 16.7, "mean_absolute_difference_in_changes_between_members_as_percent_of_their_mean_size": 15.4}, "PBEsol against r²SCAN": {"on_each_member's_sign": {"agree": 3, "disagree": 0}, "on_each_pair's_order": {"agree": 3, "disagree": 0}, "mean_difference": 0.0, "mean_absolute_difference_as_percent_of_the_mean_size": 5.6, "mean_absolute_difference_in_changes_between_members_as_percent_of_their_mean_size": 15.4}}}]}